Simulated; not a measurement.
{"formula": "Lu6Ge4O17", "space_group": "P2/c", "property": "point defect", "of": {"defect": "F on O's site", "site": ["O", "4g", 0.4855, 0.4229, 0.6126]}, "method": {"name": "HSE06 supercell at one k-point, with the atoms held where r²SCAN left them after a search in PBEsol, and corrected for its size", "program": "VASP 6.6.1, with our DFT code for the band gap and the permittivities, and pydefect 0.10.1 for the correction", "known_error": "Twenty donors' levels were 0.13 eV from measured ones on average, but the eight deeper than 0.1 eV were 0.3 off and the worst 1.2."}, "notes": ["Only the nearest neighbours are listed, so longer bonds may be left out.", "The remaining notes are on the crystal's structure and ground state.", "The gap in r²SCAN is typically 20 to 30% too narrow, by our tests."], "caution": "Some of these results are doubtful; see the notes after them.", "structure": {"cell": {"a": 10.89, "b": 6.868, "c": 10.528, "beta": 111.58}, "sites": [["Lu", "4g", 0.073, 0.1617, 0.4266], ["Lu", "4g", 0.3304, 0.4053, 0.6946], ["Lu", "4g", 0.4515, 0.2533, 0.0256], ["Ge", "4g", 0.117, 0.3613, 0.8967], ["Ge", "4g", 0.2764, 0.0761, 0.229], ["O", "2e", 0, 0.5296, 0.25], ["O", "4g", 0.0549, 0.1558, 0.9488], ["O", "4g", 0.1286, 0.1426, 0.2482], ["O", "4g", 0.1461, 0.4477, 0.5128], ["O", "4g", 0.2573, 0.1122, 0.6119], ["O", "4g", 0.2597, 0.3239, 0.8623], ["O", "4g", 0.344, 0.2764, 0.1722], ["O", "4g", 0.4005, 0.0222, 0.3872], ["O", "4g", 0.4855, 0.4229, 0.6126]], "relaxed_in": "r²SCAN", "starting_structure": "a measured one from the Crystallography Open Database"}, "values": {"host_band_gap_eV": 5.38, "stable_charges": [1, -1], "transition_levels": [{"charges": "+1/-1", "above_valence_band_eV": 4.46, "below_conduction_band_eV": 0.91}]}, "ground_state": {"method": "r²SCAN", "program": "our DFT code", "energy_above_hull_meV_per_atom": 14, "magnetic_order": "none"}, "notes_on_the_results": {"notes": ["Charges from +1 to −1 were calculated, in a supercell of 108 atoms whose images lie 12.0 Å apart. There, at one mean-value k-point, away from Γ, VASP relaxed 13 defect structures with PBEsol, and then, with r²SCAN, the best at each charge that the defect held. A relaxation stops, often at its first step in the second functional, once it is predicted to gain under 4 meV more in the first or 8 meV in the second, and that gain is counted. One that runs out of steps may have up to 50 meV left. The size correction (after Kumagai and Oba) uses a static permittivity of 9.1 to 12.0 by axis. Of three sites it is on the one that is lowest at a charge of +1, by 0.80 and 0.99 eV in PBEsol. Its other charges were started only there, and on another site its levels may differ. Of the nine sites that O has, only three were calculated.", "VASP then ran HSE06 on three of the defect's structures and on the perfect cell, with the atoms held. Those are the states that were stable in r²SCAN or might become so, and the hybrid hasn't tested any other charge. The valence-band top is the perfect cell's highest level, moved by r²SCAN's step from its k-point to the true top, and the gap of 5.4 eV is HSE06's by our DFT code.", "As the Fermi level rises through the gap, the defect's charge goes from +1 to −1. (+1/−1) lies 4.46 eV above the valence-band top and 0.91 eV below the conduction-band bottom. It takes more than one electron at once (negative U), and there the charge 0 lies 0.74 eV higher.", "Counting from the valence-band top, the study from r²SCAN's energies, in the same gap, has (+1/−1) at 4.29 eV.", "At a charge of +1, it has 4 Lu at 2.27 to 2.64 Å and 3 O at 2.67 to 2.75 Å, where O had 4 Lu at 2.16 to 2.38 Å and 3 O at 2.72 to 2.79 Å. At a charge of −1, it has 4 Lu at 2.25 to 2.61 Å and 2 O at 2.65 to 2.73 Å, where O had 4 Lu at 2.16 to 2.38 Å and 2 O at 2.72 to 2.79 Å, and one O atom has moved 1.0 Å off its site.", "At a charge of −1 the extra electrons spread widely from each of the search's usual starting structures that settled in PBEsol, whose conduction band lies too low. So four distorted starting structures were relaxed again at a k-point where that band lies 0.44 eV higher. The lowest structure that kept those electrons localised was relaxed in r²SCAN at the usual k-point, and kept them there too.", "HSE06 often makes so wide a gap too narrow, by a few tenths of an eV or, in the widest, by over 2 eV, so levels may lie further from one edge or both than is given, and one just inside the true gap may be missed."]}, "run_times": {"this_property": ["Our DFT code, r²SCAN single point (54 atoms, 18 k-points): 12 s on 16 vCPUs (AMD EPYC).", "Our DFT code, HSE06 single point with band energies (54 atoms, 12 k-points, bands at 2 k-points): 5.2 min on 32 vCPUs (AMD EPYC).", "Our DFT code, r²SCAN single point with band energies (54 atoms, 45 k-points, bands at 4 k-points): 24 s on 16 vCPUs (AMD EPYC).", "Our DFT code, r²SCAN DFPT Γ-point phonons, permittivity and Born charges with their ground state (54 atoms, 18 k-points, further k-points of its own for the field's response): 8.8 min on 16 vCPUs (AMD EPYC).", "pydefect, finite-size charge corrections, 15 runs: 2 to 3 s each on 4 vCPUs, summing to 39 s.", "Its runs, timed or not, include those on the perfect crystal, and the semilocal search for the defect's structures."]}}